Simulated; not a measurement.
{"fragment": "CCCC", "formula": "C4", "face": "tetragonal MoSi₂(112)", "about": "Part of a survey of atoms and small clusters of C, B, Si and P, some with N or O, which a precursor or co-reactant might leave in the thermal atomic layer deposition of MoSi2 on itself. The slab was cut from the crystal at rev-vdW-DF2's lattice (a = 3.215, c = 7.867 Å), and is 8.3 Å thick, with its lowest 57% of atoms held and Si outermost. In rev-vdW-DF2 it had the lowest surface energy of 19 endings of 9 low-index faces that aren't polar, each in its smallest cell, at chemical potentials midway between those of the film's equilibria with its two neighbouring solids. In rev-vdW-DF2's tests of this slab with Cl, CO and an adatom, a finer k-mesh than the energies' moved an energy of adsorption by up to 0.02 eV (1.8%), a wider cell (where the site was the same) by 0.03 eV (2.3%), and more held layers by 0.09 eV (7.4%), where the percentages are of those energies' mean size. Its outer atoms shift off their symmetric places, in patterns that lie within 0.02 eV a cell of one another. The film is taken to be this form of the crystal, though it may grow in another, or be amorphous.", "method": "Plane-wave PAW DFT. rev-vdW-DF2 made the structures and vibrations, from starts that learned potentials proposed, and r²SCAN+rVV10, optB88-vdW and RPBE are single points on those structures. optB88-vdW is close kin to rev-vdW-DF2, so their agreement shows little, and RPBE has no dispersion, so it binds large fragments too weakly. A star marks what is adsorbed. Each fragment is alone in its cell on a clean face, where a film that grows is crowded and rough. Energies are electronic, with no zero-point energy unless they say so. The slab is Mo24Si60, with its lowest 48 atoms held, in a cell of 1.24 nm² by 22.5 Å, with a dipole correction. Its k-mesh is 2×2 shifted for structures and 3×3 for energies, which are extrapolated from a Gaussian smearing of 0.2 eV. Each energy had a search for lower electronic states. rev-vdW-DF2's also tested for a magnet, and the other methods have spin only where it found one. Free molecules and solids were relaxed in rev-vdW-DF2 too, in cells and meshes of their own, and each method has one cutoff for them and the slab. Atoms count as bonded within 1.22 times the sum of their covalent radii plus 0.1 Å, and hollows of different stacking aren't told apart. Wavenumbers are with the slab held still, so by the reduced mass the stretch of a bond to one of its atoms is too low, by up to about half where that atom is much the lighter.", "search": "The learned potential PET-MAD relaxed 112 starts, which were made by docking it at random sites. It then tried 64 changes to the lowest. Another learned potential relaxed 144 more starts. DFT relaxed 5 of the proposed structures.", "known_errors": ["Against 9 binding energies of H, O and small molecules on Ru, Rh and Ir, derived from measurements, the mean absolute error was 0.33 eV (29% of the mean size) in rev-vdW-DF2, 0.49 (43%) in r²SCAN+rVV10, 0.33 (29%) in optB88-vdW and 0.29 (25%) in RPBE. In rev-vdW-DF2, all of them were too strong. RPBE's error is mostly that of NH₃ and two alkanes, which it binds too weakly or not at all. In rev-vdW-DF2, 7 differences between them of over 0.2 eV (0.61 on average) were 25% off, and 100% had the right sign. So rev-vdW-DF2 missed our pass mark (0.2 eV and 25%, with differences under 50% off and 85% right in sign). Trends between faces are barely tested. No measured case had a halogen, a precursor or a large ligand, or was on Mo or a compound.", "No measured case had B, Si, P, a bare cluster or a C–C scission, and the error in an energy of formation grows with each atom.", "A random 75 early fragments were searched again, about three times as hard and from another seed. In rev-vdW-DF2 that found a state over 0.1 eV lower (3% of a mean formation energy) in 6 of them, by at most 0.8 eV. The larger ones among them had had about 50 to 65 starts on PET-MAD, where later ones have 112."], "first_starts_that_became_something_else_on_PET-MAD": {"cyclo[C(C)CC]*": 1}, "formation_energy_eV": {"reaction": "4 CH4(g) → CCCC* + 8 H2(g)", "rev-vdW-DF2": 7.04, "r²SCAN+rVV10": 7.87, "optB88-vdW": 7.05, "RPBE": 8.36, "range": "1.32 eV, 17% of their mean size (0.83 eV without RPBE)", "signs": "agree"}, "formation_energy_per_atom_eV": {"rev-vdW-DF2": 1.76, "r²SCAN+rVV10": 1.97, "optB88-vdW": 1.76, "RPBE": 2.09}, "in_rev-vdW-DF2": {"bonded": "C to 1 Mo and 2 Si (×2); C to 1 Mo and 1 Si (×2)", "bonds_to_the_slab_Å": {"C1–Si(s)": [1.93, 1.94], "C1–Mo(s)": [2.27], "C2–Si(s)": [1.93], "C2–Mo(s)": [2.23], "C3–Si(s)": [1.87], "C3–Mo(s)": [2.24], "C4–Si(s)": [1.89, 2.0], "C4–Mo(s)": [2.26]}, "own_bonds_Å": {"C1–C2": 1.46, "C2–C3": 1.45, "C3–C4": 1.46}, "bader_charge_e": -4.23, "bader_charges_e": {"C1": -1.35, "C2": -0.71, "C3": -0.78, "C4": -1.39}, "work_function_eV": {"clean": 4.58, "with_it": 4.63}, "d_band_centre_of_the_bonded_atoms_when_clean_eV": -0.28, "largest_move_of_a_slab_atom_Å": 0.55, "wavenumbers_cm-1": "379 439 450 477 561 611 672 727 842 1026 1081 1176", "poses_and_their_eV_above_it_on_the_structures_mesh": [["C to 1 Mo and 2 Si (×2); C to 1 Mo and 1 Si (×2)", 0.0], ["C to 1 Mo and 2 Si; C to 1 Mo and 1 Si (×2); C to 3 Si", 0.1], ["C to 1 Mo and 3 Si; C to 1 Mo and 1 Si (×2); C to 1 Mo and 2 Si", 0.2], ["C to 1 Mo and 2 Si; C to 1 Mo; C to 1 Si; C to 2 Si", 0.48]], "structure_Å": "C1 0.00 0.00 0.81; C2 -0.09 1.46 0.92; C3 -1.38 2.02 0.56; C4 -2.37 1.04 0.12; Mo(s) -0.55 0.90 -1.19; Si(s) 1.70 -0.22 -0.07; Si(s) -1.73 -0.73 0.33; Si(s) 1.52 2.18 0.14; Si(s) -1.49 3.64 -0.36; Si(s) -3.01 1.74 -1.64"}, "run_times": ["a search for a fragment's poses with the learned potential PET-MAD (88 atoms): 507 s on 16 vCPUs (AMD EPYC).", "relaxations with a learned potential, and not DFT (88 atoms): 17 s on one shared H100.", "rev-vdW-DF2 relaxation of a slab, 6 runs (84 to 88 atoms): 23 to 91 s each on 16 vCPUs (AMD EPYC, Intel Xeon).", "rev-vdW-DF2 single point on a slab, with a search for lower electronic states, 3 runs (84 to 88 atoms): 14 to 154 s each on 16 vCPUs (AMD EPYC).", "r²SCAN+rVV10 single point on a slab, with a search for lower electronic states, 2 runs (84 to 88 atoms): 67 to 154 s each on 16 vCPUs (AMD EPYC, Intel Xeon).", "optB88-vdW single point on a slab, with a search for lower electronic states, 2 runs (84 to 88 atoms): 36 to 54 s each on 16 vCPUs (AMD EPYC, Intel Xeon).", "RPBE single point on a slab, with a search for lower electronic states, 2 runs (84 to 88 atoms): 15 to 61 s each on 16 vCPUs (AMD EPYC, Intel Xeon).", "rev-vdW-DF2 force constants of an adsorbate by finite differences in the DFT code (88 atoms): 333 s on 16 vCPUs (Intel Xeon)."]}